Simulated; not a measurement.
{"subject": "Segregation of Nb to the coincidence interface of Mo(110) with Ti-terminated TiN(111)", "series": ["Guests at the coincidence interface of Mo(110) with Ti-terminated TiN(111), in which the guest changes", "Nb at the interfaces of Mo (bcc), in which the other material or the faces that meet changes"], "method": "Plane-wave PAW r²SCAN, at a cutoff of 510 eV, with no spin–orbit coupling, zero-point energy or entropy. The periodic cell has 175 sites and one guest for every 0.98 nm² of the interface, 7.7 Å from its images. Its size is fixed, and its second interface, whose atoms are held, is 13.5 Å away across the Mo. The learned potential PET-MAD proposed forms at the interface from 43 starts. r²SCAN relaxed 16 of those forms, mostly the likeliest to be lowest. The perfect crystal, in a cell of 128 sites, was searched likewise. The starts had the guest both on sites and in holes, and an atom that it replaces goes to the perfect crystal. A guest beside a vacancy wasn't tried, and a large one may lie lower there. Nor was it tried on the sites of the TiN or inside that, where it may lie lower. Relaxations ran to 0.015 eV/Å, looser than the program's default, on 4 k-points with a Gaussian smearing of 0.25 eV. Each energy is a single point on 24 k-points, at a smearing of 0.15 eV, with a search for lower electronic states, extrapolated to no smearing. In those the program solves a few k-points and interpolates to the rest, which isn't its default, and the search's trials take a coarser mesh. The other cells' meshes are about as dense. The other methods are such single points on r²SCAN's lowest structures, scaled to their own volume of Mo: PBEsol (480 eV, lengths × 0.9932) and RPBE (480 eV, lengths × 1.008). Neighbours are an element's atoms up to 1.25 times as far as its nearest. A segregation energy is a form's energy less that of the guest's lowest form in the perfect crystal, so a negative one means that the interface binds it. Whether the guest would dissolve or precipitate isn't tested.", "known_errors": "In our tests on 6 cases at interfaces, twice the area moved the lowest segregation energy by 0.04 eV on average (8% of the mean size, and at most 0.11 eV), and the change in the work of separation by 0.07 eV on average (8% of the mean size, and at most 0.18 eV). Harder searches on other potentials found a form over 0.05 eV lower, in the bulk or at the interface, in none of 20 random cases, and on the faces in 4 of 20. None of those tests had a compound wire or SiO2. ", "lab_check": "Too few measurements could be compared to pass or fail our segregation energies at interfaces. Against the only one, a loosely measured enthalpy at Al's interface with Al₂O₃, r²SCAN bound the guest too weakly, by 57% of the measured size.", "clean_interface": {"method": "r²SCAN", "surface_cells_of_wire_and_partner": [14, 13], "angle_between_their_shortest_lattice_vectors_deg": 0.8, "wire_strain_percent": 0, "partner_principal_strains_percent": [0.2, -2.7], "wire_thickness_A": 13.5, "partner_thickness_A": 9.7, "wire_atoms_in_a_full_layer": 14, "wire_atoms_added_at_the_interface": 0, "wires_outer_layers": [{"atoms": 14, "spacing_from_the_partners_first_layer_A": 2.35}], "pairs_across_the_interface": {"Mo-N": {"shortest_A": 3.59}, "Mo-Ti": {"shortest_A": 2.71, "within_3.77_A": {"pairs_per_nm2": 51.9, "mean_A": 3.07}}}, "work_of_separation_J_m2": 5.09, "work_of_parting_one_layer_within_the_wire_J_m2": 6.05, "found_by": "learned potentials' searches over translations and the number of the wire's atoms, with the lowest forms relaxed in r²SCAN. The orientation and termination were chosen, and the interface was kept sharp."}, "in_the_perfect_crystal": [{"form": "in place of Mo", "r²SCAN": {"site_without_the_guest": {"neighbours": "14 Mo at a mean 2.91 Å", "Voronoi_volume_A3": 15.6}, "guest_to_neighbours_A": {"Mo": [2.75, 2.75, 2.75, 2.75, 2.75, 2.75, 2.75, 2.75, 3.16, 3.16, 3.16, 3.16, 3.16, 3.16]}, "guest_Voronoi_volume_A3": 15.9, "largest_move_of_the_host_A": 0.02, "guest_Bader_charge_e": 0.69, "guest_Hirshfeld_moment_muB": 0.0}, "PBEsol": {"guest_Hirshfeld_moment_muB": 0.0}, "RPBE": {"guest_Hirshfeld_moment_muB": 0.0}}], "at_the_interface": [{"form": "in place of Mo, 3.4 Å from the plane", "such_places_per_nm2": 1.02, "r²SCAN": {"site_without_the_guest": {"neighbours": "14 Mo at a mean 2.91 Å", "Voronoi_volume_A3": 15.6}, "guest_to_neighbours_A": {"Mo": [2.7, 2.75, 2.75, 2.75, 2.75, 2.75, 2.75, 2.76, 3.15, 3.15, 3.16, 3.16, 3.17, 3.17]}, "guest_Voronoi_volume_A3": 15.9, "largest_move_of_the_host_A": 0.03, "guest_Bader_charge_e": 0.69, "guest_Hirshfeld_moment_muB": 0.0, "segregation_energy_eV": 0.07}, "PBEsol": {"guest_Hirshfeld_moment_muB": 0.0}, "RPBE": {"guest_Hirshfeld_moment_muB": 0.0}}, {"form": "in place of Mo, 3.4 Å from the plane", "such_places_per_nm2": 1.02, "r²SCAN": {"site_without_the_guest": {"neighbours": "14 Mo at a mean 2.90 Å", "Voronoi_volume_A3": 15.6}, "guest_to_neighbours_A": {"Mo": [2.69, 2.74, 2.75, 2.75, 2.75, 2.75, 2.76, 2.77, 3.14, 3.15, 3.16, 3.16, 3.16, 3.17]}, "guest_Voronoi_volume_A3": 15.9, "largest_move_of_the_host_A": 0.03, "guest_Bader_charge_e": 0.69, "guest_Hirshfeld_moment_muB": 0.0, "segregation_energy_eV": 0.07}}, {"form": "in place of Mo, 3.4 Å from the plane", "such_places_per_nm2": 1.02, "r²SCAN": {"site_without_the_guest": {"neighbours": "14 Mo at a mean 2.91 Å", "Voronoi_volume_A3": 15.6}, "guest_to_neighbours_A": {"Mo": [2.71, 2.72, 2.75, 2.75, 2.75, 2.75, 2.76, 2.76, 3.15, 3.15, 3.16, 3.17, 3.17, 3.17]}, "guest_Voronoi_volume_A3": 15.9, "largest_move_of_the_host_A": 0.03, "guest_Bader_charge_e": 0.69, "guest_Hirshfeld_moment_muB": 0.0, "segregation_energy_eV": 0.08}}, {"form": "in place of Mo, 3.4 Å from the plane", "such_places_per_nm2": 1.02, "r²SCAN": {"site_without_the_guest": {"neighbours": "14 Mo at a mean 2.91 Å", "Voronoi_volume_A3": 15.6}, "guest_to_neighbours_A": {"Mo": [2.7, 2.73, 2.75, 2.75, 2.75, 2.75, 2.76, 2.76, 3.15, 3.15, 3.16, 3.17, 3.17, 3.17]}, "guest_Voronoi_volume_A3": 15.9, "largest_move_of_the_host_A": 0.03, "guest_Bader_charge_e": 0.69, "guest_Hirshfeld_moment_muB": 0.0, "segregation_energy_eV": 0.08}}, {"form": "in place of Mo, 3.4 Å from the plane (the tightest site)", "such_places_per_nm2": 1.02, "r²SCAN": {"site_without_the_guest": {"neighbours": "14 Mo at a mean 2.90 Å", "Voronoi_volume_A3": 15.5}, "guest_to_neighbours_A": {"Mo": [2.69, 2.74, 2.75, 2.75, 2.75, 2.75, 2.76, 2.78, 3.12, 3.15, 3.15, 3.16, 3.16, 3.16]}, "guest_Voronoi_volume_A3": 15.8, "largest_move_of_the_host_A": 0.03, "guest_Bader_charge_e": 0.69, "guest_Hirshfeld_moment_muB": 0.0, "segregation_energy_eV": 0.08}}, {"form": "in place of Mo, 3.4 Å from the plane", "such_places_per_nm2": 1.02, "r²SCAN": {"site_without_the_guest": {"neighbours": "14 Mo at a mean 2.91 Å", "Voronoi_volume_A3": 15.6}, "guest_to_neighbours_A": {"Mo": [2.69, 2.75, 2.75, 2.75, 2.75, 2.76, 2.76, 2.76, 3.15, 3.15, 3.16, 3.17, 3.17, 3.17]}, "guest_Voronoi_volume_A3": 15.9, "largest_move_of_the_host_A": 0.03, "guest_Bader_charge_e": 0.69, "guest_Hirshfeld_moment_muB": 0.0, "segregation_energy_eV": 0.08}}, {"form": "in place of Mo, 1.2 Å from the plane (the roomiest site)", "such_places_per_nm2": 1.02, "r²SCAN": {"site_without_the_guest": {"neighbours": "10 Mo at a mean 2.91 Å, 3 Ti at a mean 2.97 Å and 3 N at a mean 3.97 Å", "Voronoi_volume_A3": 16.5}, "guest_to_neighbours_A": {"Mo": [2.74, 2.75, 2.76, 2.77, 2.78, 2.8, 3.15, 3.17, 3.19, 3.2], "Ti": [2.82, 2.85, 3.29], "N": [3.68, 4.1, 4.13]}, "guest_Voronoi_volume_A3": 16.9, "largest_move_of_the_host_A": 0.04, "guest_Bader_charge_e": 0.28, "guest_Hirshfeld_moment_muB": 0.0, "segregation_energy_eV": 0.16}}], "lowest_form": {"segregation_energy_eV": {"r²SCAN": 0.07, "PBEsol": 0.06, "RPBE": 0.07}, "agreement": "The methods agree on the sign. In r²SCAN, PBEsol and RPBE the guest prefers the bulk. They span 0.01 eV, or 14% of the largest."}, "cohesion": {"method": "The cell is parted between its two materials by 13 Å of vacuum, with a dipole correction, and relaxed. The change in the work of separation is the guest's energy on the faces less that in its lowest form at the interface (Rice and Wang's measure), so a positive one strengthens it and a negative one embrittles it. This is ideal brittle parting, with no plasticity, and it matters only as far as the guest gathers there. r²SCAN relaxed 3 of the potential's forms on the faces. The two materials stay joined at the cell's second interface.", "lab_check": "This sort missed its lab check, of the sign of a guest's effect on adhesion. With the guest in the lowest form that counted on either face, r²SCAN (in some cases r²SCAN+rVV10) had the right sign in 12 of 13 cases where it lowers a measured adhesion, and in 6 of 11 where it raises one (3 of 11 before we found values on oxides' faces unsound, and stopped counting them). With the guest kept on the wire's face those were 9 of 13 and 9 of 11. Most of the measurements are loose, and a bare face can be far more reactive than a real one.", "doubts": ["Some of these results are doubtful; see the notes after them."], "with_the_guest_on_the_face_of_the_wire": {"form": "in place of Mo, 0.1 Å beyond the outermost plane of the face of Mo", "r²SCAN": {"site_without_the_guest": {"neighbours": "10 Mo at a mean 2.87 Å"}, "guest_to_neighbours_A": {"Mo": [2.76, 2.76, 2.76, 2.76, 2.77, 2.77, 3.16, 3.16, 3.16, 3.16]}, "largest_move_of_the_host_A": 0.04, "guest_Bader_charge_e": 0.52, "guest_Hirshfeld_moment_muB": 0.0, "change_in_work_function_eV": -0.01, "segregation_energy_eV": -0.21}, "PBEsol": {"guest_Hirshfeld_moment_muB": 0.0}, "RPBE": {"guest_Hirshfeld_moment_muB": 0.0}, "change_in_work_of_separation_eV_per_guest": {"r²SCAN": -0.29, "PBEsol": -0.26, "RPBE": -0.23}, "at_this_coverage": {"r²SCAN": {"J_m2": -0.05, "percent_of_the_clean_work": -0.9}}, "agreement": "The methods agree on the sign. In r²SCAN, PBEsol and RPBE it lowers the work of separation of the interface. They span 0.06 eV, or 21% of the largest."}, "with_the_guest_on_the_face_of_the_other_material": {"form": "added, 2.0 Å beyond the outermost plane of the face of TiN", "r²SCAN": {"guest_to_neighbours_A": {"Ti": [2.63, 2.65, 2.65], "N": [3.62, 3.66, 3.67]}, "largest_move_of_the_host_A": 0.06, "guest_Bader_charge_e": -0.59, "guest_Hirshfeld_moment_muB": 2.26, "change_in_work_function_eV": -0.64, "segregation_energy_eV": 1.69}, "PBEsol": {"guest_Hirshfeld_moment_muB": 1.81}, "RPBE": {"guest_Hirshfeld_moment_muB": 2.01}, "change_in_work_of_separation_eV_per_guest": {"r²SCAN": 1.62, "PBEsol": 2.07, "RPBE": 1.69}, "at_this_coverage": {"r²SCAN": {"J_m2": 0.26, "percent_of_the_clean_work": 5.2}}, "agreement": "The methods agree on the sign. In r²SCAN, PBEsol and RPBE it raises the work of this parting, which isn't the easiest. They span 0.45 eV, or 22% of the largest."}, "notes_on_the_results": {"doubts": ["In r²SCAN, PBEsol and RPBE, on the faces, the cell without the guest is magnetic, and the guest can change its moments."]}}, "structure": {"about": "The lowest form at the interface, relaxed in r²SCAN, in Å, from the guest outwards. The interface is normal to z.", "cell": [[7.276, 2.573, 0.0], [-1.819, 12.863, 0.0], [1.408, 1.398, 23.122]], "atoms": "Nb 0.00 0.00 0.00; Mo -0.84 -1.27 2.23; Mo 0.92 1.30 2.24; Mo 0.92 -2.59 -0.04; Mo 0.91 1.29 -2.25; Mo 2.75 0.00 -0.01; Mo -2.75 0.00 0.00; Mo -0.94 2.59 0.00; Mo -0.92 -1.30 -2.26; Mo 1.81 2.57 0.00; Mo -1.82 -2.57 -0.02; Mo -1.85 1.28 2.22; Mo 1.90 -1.25 2.20; Mo -1.84 1.29 -2.24; Mo 1.82 -1.29 -2.26; Mo 0.02 -3.83 2.16; Mo -0.08 3.83 2.20; Mo 3.64 -2.57 -0.05; Mo -0.01 3.86 -2.24; Mo -3.65 -1.29 -2.24; Mo -0.01 -3.86 -2.26; Mo -3.66 2.57 -0.01; Mo -0.01 0.00 -4.48; Mo 3.68 1.30 2.22; Ti 0.09 0.05 4.54; Mo -2.67 -3.83 2.17; Mo 2.67 3.84 2.21; Mo 2.71 -3.85 2.18; Mo 0.88 5.15 -0.02; Mo 2.71 3.86 -2.24; Mo -2.81 3.82 2.19; Mo -0.92 -5.15 -0.06; Mo 2.72 -3.86 -2.27; Mo -0.92 2.57 -4.47; Mo -2.74 3.86 -2.25; Mo 2.71 0.00 -4.49; Mo -2.74 0.00 -4.47; Mo -2.74 -3.86 -2.26; Mo 0.90 -2.58 -4.50; Ti -2.81 0.06 4.54; Ti -1.37 -2.53 4.54; Ti -1.34 2.64 4.54; Ti 2.99 0.05 4.54; Ti 1.56 -2.53 4.55; Mo 1.80 -5.14 -0.06; Mo 1.81 2.57 -4.47; Mo -1.85 5.14 -0.03; Ti 1.57 2.64 4.53; Mo -1.83 -2.57 -4.49; N -1.36 -0.80 5.74; N 0.08 1.78 5.73; N 1.56 -0.81 5.74; Mo -3.65 2.57 -4.47; Mo 3.63 -2.58 -4.50; N -2.84 1.79 5.73; N 0.15 -3.38 5.74; N 3.00 1.78 5.74; Mo -0.98 6.41 2.20; Mo 4.52 -5.14 -0.05; Ti 0.22 -5.11 4.57; Mo 0.88 1.28 -6.69; Mo 0.90 -6.43 -2.26; Mo 0.90 5.14 -4.48; Mo -0.92 -5.15 -4.50; Mo -0.93 -1.30 -6.71; Ti 0.06 5.21 4.55; Mo 1.74 6.40 2.19; Mo -1.84 1.28 -6.68; Mo 1.81 6.43 -2.25; Mo -1.87 -6.44 2.20; Mo -1.83 -6.43 -2.26; Mo -1.83 5.14 -4.48; Mo 1.81 -5.15 -4.49; Mo 1.80 -1.29 -6.72; Ti 0.11 -1.66 6.93; Ti -1.39 0.92 6.94; Ti 1.53 0.92 6.94; N -2.79 -3.38 5.74; N -1.43 4.37 5.72; N 3.10 -3.37 5.74; N 1.51 4.37 5.72; Ti -2.76 -5.11 4.56; Ti -2.91 5.20 4.56; Ti 3.01 5.21 4.54; Ti 3.21 -5.10 4.57; Ti -2.82 -1.66 6.93; Mo 0.00 3.85 -6.67; Mo -3.66 -1.30 -6.70; Mo -0.01 -3.86 -6.73; Ti 3.05 -1.66 6.94; Ti 0.02 3.50 6.94; Mo 2.71 3.86 -6.67; Mo -2.72 3.86 -6.69; N 0.10 0.06 8.20; Mo 2.72 -3.85 -6.73; Ti -1.28 -4.23 6.94; Mo -2.75 -3.86 -6.73; Ti 1.67 -4.23 6.94; Ti -2.91 3.50 6.94; Ti 2.96 3.50 6.94; N -1.22 -5.94 5.74; N -2.82 0.06 8.19; N -1.32 -2.52 8.20; N -1.42 2.63 8.19; N 1.61 -2.52 8.20; N 1.52 2.63 8.19; N 3.03 0.06 8.20; Mo -0.09 -0.04 -8.91; N -0.08 6.93 5.73; Mo 2.63 -0.03 -8.93; Mo -0.89 2.56 -8.91; Mo -2.80 -0.04 -8.89; Ti 1.42 6.08 6.94; Mo -2.74 -7.72 -4.49; Mo 0.92 -6.43 -6.72; Ti 4.62 -4.22 6.95; Ti -1.53 6.07 6.95; Mo 0.87 -2.58 -8.95; Mo 1.80 2.54 -8.89; N 2.89 6.94 5.72; Mo 1.83 6.43 -6.70; Mo -1.82 -6.43 -6.72; Mo -1.89 -2.60 -8.94; Ti -1.33 -0.80 9.46; Ti 0.08 1.77 9.46; Ti 1.60 -0.80 9.46; N 0.21 -5.09 8.20; N -0.03 5.20 8.19; N 4.55 -2.52 8.21; Mo -3.60 2.58 -8.93; Ti -2.87 1.77 9.45; Ti 0.18 -3.39 9.46; Ti 3.02 1.78 9.46; N 2.91 5.20 8.19; N 3.16 -5.09 8.20; N -2.99 5.20 8.20; Mo -0.88 -5.12 -8.94; Mo 0.96 5.17 -8.92; Mo 1.87 -5.11 -8.93; Mo -1.76 5.18 -8.92; Ti 1.46 4.34 9.45; Ti -1.49 4.33 9.45; Ti 3.11 -3.39 9.46; Ti 4.53 -0.81 9.46; N -1.36 0.92 10.66; N 0.14 -1.66 10.66; N 1.57 0.92 10.65; Mo -3.64 -5.14 -8.95; N -2.78 -1.65 10.65; N 0.03 3.48 10.66; N 3.05 -1.67 10.66; Ti -1.23 -5.96 9.46; Ti 0.15 1.25 -11.28; Ti -1.26 -1.33 -11.27; Ti 1.65 -1.34 -11.26; N -1.30 -4.25 10.67; N -2.94 3.48 10.66; N 1.62 -4.25 10.67; N 2.98 3.49 10.66; Ti -0.11 6.90 9.45; Ti -2.82 1.25 -11.29; Ti 0.16 -3.92 -11.26; Ti -1.50 3.81 -11.29; Ti 1.48 3.82 -11.29; Ti 2.83 6.90 9.45; Mo -2.67 -7.68 -8.92; Ti -4.18 -1.33 -11.27; Ti -2.73 -3.91 -11.26; Ti 3.07 -3.92 -11.26; N 1.38 6.04 10.67; N 4.56 -4.25 10.67; N -1.59 6.04 10.67; Ti -4.48 3.80 -11.29; Ti -1.29 -6.50 -11.27; Ti 1.66 -6.49 -11.28"}, "run_times": ["relaxations with the learned potential PET-MAD, which propose the guest's sites, 3 runs (128 to 175 atoms): 91 to 246 s each on 16 vCPUs (AMD EPYC).", "r²SCAN relaxation, 22 runs (128 to 175 atoms): 151 to 882 s each on 8 vCPUs (AMD EPYC, Intel Xeon).", "r²SCAN single point, with a search for lower electronic states, in the DFT code, 14 runs (128 to 176 atoms): 35 to 272 s each on one H200.", "r²SCAN single point, with a search for lower electronic states, in the DFT code (128 atoms): 587 s on 16 vCPUs (AMD EPYC).", "PBEsol stresses of the perfect crystal, for its lattice, in the DFT code (1 atoms): 5 s on 16 vCPUs (AMD EPYC).", "PBEsol single point, with a search for lower electronic states, in the DFT code, 5 runs (128 to 176 atoms): 26 to 89 s each on one H200.", "PBEsol single point, with a search for lower electronic states, in the DFT code (128 atoms): 269 s on 16 vCPUs (AMD EPYC).", "RPBE stresses of the perfect crystal, for its lattice, in the DFT code (1 atoms): 4 s on 16 vCPUs (AMD EPYC).", "RPBE single point, with a search for lower electronic states, in the DFT code, 6 runs (128 to 176 atoms): 20 to 93 s each on one H200.", "RPBE single point, with a search for lower electronic states, in the DFT code (128 atoms): 164 s on 16 vCPUs (AMD EPYC).", "PBEsol single point, with a search for lower electronic states, in the DFT code, 2 runs (175 atoms): 31 to 40 s each on one H100.", "RPBE single point, with a search for lower electronic states, in the DFT code (175 atoms): 31 s on one H100.", "r²SCAN relaxation, 6 runs (175 to 176 atoms): 29 to 43 s each on one H200."]}